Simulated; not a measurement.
{"material": "amorphous Zr₅₄Ba₄₆ oxide", "family": "amorphous high-κ oxides", "design": {"base": "Zr", "second": "Ba", "second_percent": 46, "third": null, "third_percent": 0, "fourth": null, "fourth_percent": 0, "nitrogen": 0}, "nominal_atomic_percent": {"Ba": 18.11, "O": 60.63, "Zr": 21.26}, "method": "One cell of this glass, which learned potentials quenched from the melt and DFT then relaxed. One cell's values scatter about the glass's. Springs kept the hot anions from pairing. So fast a quench leaves more disorder than a real glass has, and the composition may really crystallise or unmix. VASP then calculated the cells in r²SCAN+rVV10 at one k-point, without spin. A cell counts as relaxed if no force is over 0.15 eV/Å. A learned potential proposes how the ions follow a strain or a field, and directions in which it slides are pinned. That can leave one cell's modulus a fifth too high. The moduli are Voigt's averages, an upper bound. Neighbours are counted within 1.32 times the cation's usual distance to its three nearest anions, and their means are over the cations. The mean bond length averages each kind of bond's median. The formation energy is from the elements' crystals and molecules, whose runs had their own cutoff and k-meshes, with no correction. The electrons' responses are plain r²SCAN's. The spectrum is of independent electrons on a finer mesh, with the empty bands raised by HSE06's shift. Tauc's line is fitted where α is 30,000 to 200,000 per cm, and no gap is given where it ends well below the cells' lowest transitions. The index is at 633 nm, from ε∞ in a finite field, with that spectrum's dispersion.", "check_against_measurements": {"summary": "Against measurements on dense films and bulk glasses of oxides and oxynitrides, this method's mean error, and its root-mean-square error in a change, were: density 1% low and 5% (45 cases); Young's modulus 18% low and 21% (29 cases); index 1% high and 3% (34 cases); dielectric constant κ 3% low and 37% (76 cases); Tauc gap 13% low and 23% (31 cases, and 1 with no value). Over amorphous materials of all sorts, they were 1% high and 2% for 50 bond lengths, and 1% high and 13% for 53 coordination numbers. No formation energy or thermal conductivity was compared.", "properties": {"density": {"bar": "met", "least_change_taken_as_resolved": "12%"}, "Young's modulus": {"bar": "missed, with an error in a change of 21% (23% among films), against a bar of 11% and 64% for predicting no change", "least_change_taken_as_resolved": "26%"}, "refractive index": {"bar": "missed, with an error in a change of 4.1% among films, against a bar of 3.5% and 19% for predicting no change", "least_change_taken_as_resolved": "7%"}, "dielectric constant κ": {"bar": "missed, with an error in a change of 37% (45% among films), against a bar of 15% and 90% for predicting no change", "least_change_taken_as_resolved": "57%"}, "Tauc gap": {"bar": "missed, with an error in a change of 23%, against a bar of 9% and 39% for predicting no change", "least_change_taken_as_resolved": "26%"}, "mean bond length": {"bar": "missed, with an error in a change of 2.7% among films, against a bar of 2% and 22% for predicting no change", "least_change_taken_as_resolved": "4%"}, "mean coordination number": {"bar": "missed, with an error in a change of 13% (15% among films), against a bar of 10% and 69% for predicting no change", "least_change_taken_as_resolved": "17%"}}}, "known_limit": "In the comparison with measurements, five of nine films with much La or Zr had a calculated κ of 1.6 to 1.8 times the measured one, though two of LaLuO₃ had a third too little. So a rise in κ that comes from adding either may not be real.", "atoms_in_the_cell": {"Ba": 18, "O": 60, "Zr": 21}, "density_g_per_cm3": 5.408, "youngs_modulus_gpa": 72.223, "mean_coordination": 6.308, "mean_bond_length_angstrom": 2.421, "formation_energy_ev_per_atom": -3.462, "static_dielectric_constant": 17.415, "refractive_index": 1.998, "tauc_gap_ev": 5.137, "bulk_modulus_gpa": 79.556, "shear_modulus_gpa": 26.775, "electronic_dielectric_constant": 3.864, "hse06_gap_between_levels_at_gamma_ev": 5.091, "failures": [], "structure_from_the_learned_potential": {"cubic_cell_side_angstrom": 11.903, "positions_angstrom": {"Ba": [[7.708, 8.829, 10.782], [7.186, 5.457, 3.977], [5.772, 9.46, 1.69], [7.892, 0.6, 9.602], [0.423, 1.531, 4.601], [6.243, 2.463, 1.401], [3.745, 11.684, 10.504], [3.186, 0.559, 2.536], [11.108, 6.473, 9.889], [3.897, 1.13, 6.52], [4.745, 6.706, 10.163], [7.785, 1.067, 5.389], [2.095, 9.728, 7.737], [1.203, 9.344, 4.022], [9.936, 3.154, 2.425], [1.804, 3.674, 8.252], [3.656, 6.762, 5.911], [10.894, 8.481, 1.54]], "O": [[9.378, 11.777, 7.27], [11.386, 2.893, 8.537], [1.066, 0.899, 7.044], [6.593, 8.822, 4.229], [9.006, 2.907, 9.115], [11.642, 10.568, 8.201], [3.417, 10.392, 0.8], [5.926, 4.653, 8.945], [4.034, 7.645, 0.583], [1.056, 7.803, 6.469], [7.907, 4.418, 1.779], [4.838, 5.648, 3.09], [5.922, 2.263, 7.885], [1.571, 7.948, 1.743], [9.588, 4.43, 11.204], [7.255, 5.98, 11.264], [3.935, 4.289, 6.508], [2.778, 2.281, 4.561], [3.788, 8.389, 3.662], [5.622, 3.266, 4.744], [7.409, 11.328, 0.36], [0.278, 8.655, 10.861], [6.747, 2.794, 10.751], [2.392, 5.618, 3.909], [3.468, 4.38, 10.41], [8.976, 10.102, 2.799], [11.101, 5.2, 6.788], [5.922, 11.178, 6.142], [1.167, 11.059, 11.211], [6.724, 7.932, 8.608], [6.377, 6.034, 6.468], [1.605, 1.793, 0.74], [9.589, 7.467, 11.578], [8.016, 3.68, 6.217], [4.233, 2.152, 11.593], [4.493, 9.003, 6.794], [10.093, 7.747, 7.722], [9.405, 9.939, 9.446], [11.665, 6.966, 3.981], [10.438, 1.617, 0.483], [2.974, 10.852, 5.104], [0.444, 11.624, 2.478], [7.969, 9.16, 6.653], [10.458, 10.803, 0.269], [3.113, 8.884, 10.061], [5.256, 11.251, 3.289], [0.641, 3.653, 10.885], [5.976, 10.757, 9.228], [2.112, 5.239, 1.251], [8.703, 5.451, 8.429], [10.983, 0.691, 9.94], [3.756, 3.175, 2.101], [10.42, 9.224, 5.372], [8.379, 1.167, 2.749], [10.749, 5.621, 1.6], [0.196, 3.774, 3.44], [3.428, 1.847, 8.941], [8.921, 6.922, 5.385], [8.482, 7.352, 2.477], [10.363, 2.103, 6.254]], "Zr": [[2.326, 8.969, 11.881], [11.2, 0.893, 7.839], [9.863, 9.798, 7.3], [3.407, 6.812, 2.32], [2.602, 3.496, 0.245], [5.96, 3.989, 6.816], [0.57, 5.505, 2.751], [10.79, 2.806, 10.565], [7.76, 4.426, 10.025], [7.975, 6.983, 7.282], [11.238, 10.347, 10.269], [3.779, 3.889, 3.994], [11.159, 7.056, 5.952], [9.741, 3.757, 7.288], [0.221, 0.373, 0.643], [4.782, 10.045, 4.774], [6.16, 9.721, 7.596], [8.521, 8.62, 4.2], [4.867, 2.963, 9.775], [8.922, 11.625, 1.518], [8.827, 5.953, 0.838]]}}, "structure_relaxed_by_dft": {"cubic_cell_side_angstrom": 11.797, "positions_angstrom": {"Ba": [[7.609, 8.77, 10.74], [7.144, 5.388, 3.946], [5.74, 9.429, 1.67], [7.779, 0.578, 9.531], [0.404, 1.452, 4.527], [6.161, 2.384, 1.427], [3.634, 11.63, 10.392], [3.124, 0.553, 2.506], [11.048, 6.343, 9.816], [3.836, 1.122, 6.464], [4.705, 6.669, 10.043], [7.679, 1.042, 5.299], [2.106, 9.724, 7.638], [1.19, 9.275, 3.976], [9.842, 3.137, 2.475], [1.775, 3.786, 8.107], [3.645, 6.72, 5.856], [10.793, 8.405, 1.543]], "O": [[9.287, 11.694, 7.22], [11.327, 2.847, 8.49], [1.069, 0.781, 6.95], [6.52, 8.762, 4.18], [8.955, 2.838, 9.048], [11.534, 10.443, 8.129], [3.406, 10.329, 0.798], [5.886, 4.615, 8.848], [4.041, 7.602, 0.565], [1.099, 7.729, 6.431], [7.82, 4.347, 1.75], [4.817, 5.587, 3.079], [5.875, 2.218, 7.834], [1.573, 7.876, 1.739], [9.498, 4.369, 11.127], [7.169, 5.934, 11.157], [3.9, 4.233, 6.42], [2.722, 2.254, 4.535], [3.779, 8.351, 3.616], [5.585, 3.186, 4.692], [7.308, 11.306, 0.361], [0.284, 8.503, 10.781], [6.675, 2.756, 10.669], [2.383, 5.593, 3.889], [3.414, 4.391, 10.292], [8.881, 10.043, 2.785], [11.1, 5.129, 6.765], [5.884, 11.105, 6.11], [1.165, 10.859, 11.133], [6.705, 7.88, 8.549], [6.314, 5.98, 6.414], [1.529, 1.751, 0.683], [9.499, 7.407, 11.449], [7.97, 3.643, 6.147], [4.152, 2.136, 11.476], [4.459, 8.941, 6.726], [10.025, 7.672, 7.666], [9.269, 9.852, 9.34], [11.555, 6.923, 3.94], [10.252, 1.548, 0.524], [2.936, 10.78, 5.041], [0.373, 11.45, 2.429], [7.9, 9.065, 6.534], [10.308, 10.65, 0.231], [3.077, 8.789, 9.937], [5.243, 11.246, 3.281], [0.613, 3.702, 10.821], [5.851, 10.668, 9.18], [2.121, 5.231, 1.227], [8.67, 5.383, 8.361], [10.995, 0.647, 9.925], [3.673, 3.145, 2.081], [10.359, 9.15, 5.313], [8.281, 1.176, 2.765], [10.66, 5.579, 1.58], [0.234, 3.746, 3.412], [3.316, 1.905, 8.83], [8.88, 6.828, 5.333], [8.397, 7.288, 2.444], [10.325, 2.078, 6.182]], "Zr": [[2.301, 8.893, 11.764], [11.127, 0.86, 7.789], [9.766, 9.719, 7.225], [3.408, 6.765, 2.289], [2.539, 3.483, 0.22], [5.921, 3.931, 6.738], [0.586, 5.481, 2.711], [10.701, 2.758, 10.503], [7.694, 4.372, 9.949], [7.928, 6.911, 7.219], [11.121, 10.176, 10.172], [3.728, 3.859, 3.975], [11.099, 6.985, 5.915], [9.695, 3.706, 7.231], [0.18, 0.319, 0.6], [4.758, 9.98, 4.722], [6.109, 9.646, 7.543], [8.456, 8.562, 4.177], [4.799, 2.955, 9.675], [8.85, 11.577, 1.494], [8.733, 5.899, 0.833]]}}, "run_times": ["melt and quench on the learned potential PET-MAD-S 1.6 (with VASP's single points, to correct its pressure), 6 runs (99 atoms): 7,254 to 11,470 s each on 4 vCPUs (AMD EPYC).", "r²SCAN+rVV10 relaxation in VASP, 6 runs (99 atoms): 393 to 2,442 s each on 16 vCPUs (AMD EPYC, Intel Xeon).", "r²SCAN response to a field in VASP, 4 runs (99 atoms): 1,418 to 8,792 s each on 16 vCPUs (AMD EPYC, Intel Xeon).", "r²SCAN+rVV10 force constants in VASP, 4 runs (99 atoms): 804 to 1,635 s each on 16 vCPUs (AMD EPYC, Intel Xeon).", "r²SCAN+rVV10 elastic constants in VASP, 6 runs (99 atoms): 1,224 to 1,883 s each on 16 vCPUs (AMD EPYC, Intel Xeon).", "HSE06 levels in VASP, 4 runs (99 atoms): 364 to 576 s each on 16 vCPUs (AMD EPYC, Intel Xeon).", "r²SCAN optical spectrum in VASP, 4 runs (99 atoms): 849 to 2,268 s each on 16 vCPUs (AMD EPYC, Intel Xeon)."]}